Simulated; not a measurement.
{"step": "Ru(PhEt)(chd)* + O* → Ru(cyclo[CH2CHCHCHCHCH])(PhEt)* + OH*", "covered_by": "O*, 8 in the cell, or 5.0 a nm²", "abbreviations": {"PhEt": "ethylbenzene, C8H10", "chd": "1,3-cyclohexadiene, C6H8"}, "face": "Ru(0001)", "about": "Part of a network of reactions for the thermal atomic layer deposition of Ru on itself. The slab was cut from the crystal at rev-vdW-DF2's lattice (a = 2.711, c = 4.276 Å), and is 6.4 Å thick, with its lowest 50% of atoms held. In rev-vdW-DF2's tests of this slab with Cl, CO and an adatom, a finer k-mesh than the energies' moved an energy of adsorption by up to 0.01 eV (0.5%), a wider cell (where the site was the same) by 0.01 eV (0.6%), and more held layers by 0.07 eV (3.3%), where the percentages are of those energies' mean size.", "method": "Plane-wave PAW DFT in our DFT code. rev-vdW-DF2 made the structures and vibrations, from starts that learned potentials proposed, and r²SCAN+rVV10, optB88-vdW and RPBE are single points on those structures. optB88-vdW is close kin to rev-vdW-DF2, so their agreement shows little. RPBE has no dispersion, so it binds large fragments too weakly, to the slab and to each other. A star marks what is adsorbed. Energies are electronic, with no zero-point energy unless they say so. PET-MAD ran with D3 dispersion. The slab is Ru100, with its lowest 50 atoms held, in a cell of 1.59 nm² by 27.5 Å, with a dipole correction. Its k-mesh is 2×2 shifted for structures and 3×3 shifted for energies, which are extrapolated from a Gaussian smearing of 0.2 eV. Each energy had a search for lower electronic states. rev-vdW-DF2's also tested for a magnet, and the other methods have spin only where it found one. In a bond or a structure the slab's atoms are marked (s) and the layer's (l), and z is from the slab's highest atom under the layer alone. Atoms count as bonded within 1.22 times the sum of their covalent radii plus 0.1 Å, and hollows of different stacking aren't told apart. Wavenumbers are with the slab held still, so by the reduced mass the stretch of a bond to one of its atoms is too low, by up to about half where that atom is much the lighter. The layer is held still too, so the stretch of a heavy atom's bond to one of its light atoms can be several times too low. The layer's copies are spectators, and whatever the equation names is added to them. Every structure has that same count, which stay whole on the slab but are arranged anew, and its energy is taken against the layer alone, as its own search arranged it, which needn't be the lowest way. What is added can squeeze the spectators into the rest of a small cell, which can cost more than on a wide face at this coverage. Only a metal atom that is added, bare or in a complex, may bond to spectators, and not if one of its ligands is their like. Any other bond to one counts as another species, and so as another step. Whether such a layer would form, or last at a process's temperature, isn't tested here. Each reactant and product is at its lowest found, in a cell of its own with the whole layer. But Ru(PhEt)(chd)* was sought by landing the free molecule, so a lower form may lie behind a barrier. A path may pass through such a form, and the values still count from the given one.", "the_layer_alone_in_rev-vdW-DF2": {"copies_by_their_bonds": {"O to 3 Ru": 8}}, "search": "The learned potential PET-MAD began 18 scans and 40 guesses with the bonds half made, tried tops in 112 further arrangements of the spectators, and refined the lowest. DFT tried 2 of its lowest paths, and a lower one may exist. Moves between sites, of the spectators too, are taken to be faster than the step.", "known_errors": ["Against 15 barriers of small molecules on Ru, Rh, Ir and NiAl, derived from measurements (three are those of functionals that match molecular beams, one of them RPBE), the mean absolute error was 0.41 eV (46% of the mean size) in rev-vdW-DF2, 0.50 (55%) in r²SCAN+rVV10, 0.35 (39%) in optB88-vdW and 0.16 (18%) in RPBE. On average rev-vdW-DF2 put the 7 from the gas 0.56 eV (77%) too low, the 5 splittings on the surface 0.29 eV (31%) too low and the 3 recombinations 0.28 eV (22%) too high. In rev-vdW-DF2, 29 differences between them of over 0.2 eV (0.87 on average) were 58% off, and 86% had the right sign. So rev-vdW-DF2 missed our pass mark (0.2 eV and 25%, with differences under 50% off and 85% right in sign). RPBE met it. Trends between faces are barely tested. No measured case had a halogen, a precursor or a large ligand, or was on Mo or a silicide.", "In all 26 whole reactions that were checked against tabulated enthalpies (of metal halides, carbonyls and RuO₄), all four methods put the way from the gaseous precursor to the film too far uphill, by a mean 1.6 to 1.9 eV a molecule (47% to 57% of the mean size). Their spread doesn't show this error, and how it's shared among the steps is unknown.", "That check is of clean faces. Among spectators only two values were checked, water's binding among O on Ru and CO's barrier to burning among O on Rh (with 0.44 of a layer, against the measured 0.5), and the mean absolute error was 0.18 eV (20% of the mean size) in rev-vdW-DF2, 0.33 (37%) in r²SCAN+rVV10, 0.18 (21%) in optB88-vdW and 0.27 (30%) in RPBE. These are too few for a pass.", "A lower arrangement may exist. A fragment that is no step's reactant has seldom had such a start.", "Of 161 random states and tops on covered faces, a search twice as long from another seed found one lower by over 0.1 eV for 29 (18%), by 1.12 eV at most, and only a higher one for 25. It found one for 1 of the 2 that had none.", "In 14 random cases with no spin in the narrower cells, VASP's r²SCAN+rVV10 gave the saddles' heights over their two ends within 0.008 eV of this program's on average (1.0% of their mean size), and 0.04 eV at worst."], "outcome": "The top is a saddle that was converged on DFT's forces, with a negative curvature along its mode. DFT relaxations from its two sides gave the structures before and after it. Those could stop at 0.05 eV/Å, so either may be a shelf and no true minimum.", "top_above_the_reactants_eV": {"covered": {"rev-vdW-DF2": 2.03, "r²SCAN+rVV10": 2.23, "optB88-vdW": 1.96, "RPBE": 1.79, "range": "0.44 eV, 22% of their mean size (0.27 eV without RPBE)"}, "clean": {"rev-vdW-DF2": 2.03, "r²SCAN+rVV10": 2.18, "optB88-vdW": 1.97, "RPBE": 1.93}}, "rise_of_the_top_from_the_clean_face_eV": {"rev-vdW-DF2": 0.68, "r²SCAN+rVV10": 0.81, "optB88-vdW": 0.66, "RPBE": 0.67, "range": "0.15 eV, 21% of their mean size (0.15 eV without RPBE)", "signs": "agree"}, "rates": {"about": "By transition-state theory, at kT/h over the highest in free energy of the top and the two sides, with no tunnelling, diffusion or count of equivalent paths. Where two fragments meet, a constant is per site, and is to be multiplied by both coverages. The adsorbate's atoms vibrate harmonically on a rigid slab, with imaginary modes and those under 50 cm⁻¹ raised to that, which understates the entropy of what is loosely bound. They leave out the layer's own vibrations and the entropy of its arrangements. The products apart have no energy here, so no rise to them is counted.", "°C": [200, 300, 400], "forward": {"rev-vdW-DF2_zero_point_change_to_the_top_eV": -0.19, "rev-vdW-DF2_prefactor_over_the_top_at_300_°C_per_s": "1.4e+13", "log10_rate_constant_per_s": {"rev-vdW-DF2": [-6.5, -3.0, -0.6], "r²SCAN+rVV10": [-8.6, -4.7, -2.0], "optB88-vdW": [-5.8, -2.4, 0.0], "RPBE": [-3.9, -0.9, 1.3], "range": [4.7, 3.8, 3.3], "range_without_RPBE": [2.8, 2.3, 2.0]}}}, "in_rev-vdW-DF2": {"apart": {"Ru(PhEt)(chd)*": "C to 1 Ru (×3)", "O*": "O to 3 Ru"}, "along_the_path": {"before": {"eV_against_the_top_on_the_structures_mesh": -1.7, "parting_C26–H27_Å": 1.1, "forming_H27–O34_Å": 3.2, "bonded": "C to 1 Ru (×2); C to 2 Ru; H to 1 Ru; O to 3 Ru"}, "top": {"eV_against_the_top_on_the_structures_mesh": 0.0, "parting_C26–H27_Å": 1.59, "forming_H27–O34_Å": 1.12, "bonded": "C to 1 Ru (×2); C to 3 Ru; H to 1 Ru; O to 3 Ru"}, "after": {"eV_against_the_top_on_the_structures_mesh": -1.09, "parting_C26–H27_Å": 3.11, "forming_H27–O34_Å": 0.98, "bonded": "C to 1 Ru (×2); C to 2 Ru; H to 1 Ru; O to 2 Ru"}}, "at_the_top": {"bonds_to_the_slab_Å": {"C14–Ru(s)": [2.28], "C16–Ru(s)": [2.27, 2.47, 2.48], "H17–Ru(s)": [1.85], "C18–Ru(s)": [2.42], "O34–Ru(s)": [2.07, 2.11, 2.36]}, "own_bonds_Å": {"C2–C6": 1.53, "Ru1–C9": 2.28, "C6–C9": 1.5, "Ru1–C10": 2.27, "C9–C10": 1.43, "Ru1–C12": 2.21, "C10–C12": 1.41, "Ru1–C14": 2.2, "C12–C14": 1.44, "Ru1–C16": 2.23, "C14–C16": 1.48, "C16–H17": 1.18, "Ru1–C18": 2.28, "C9–C18": 1.44, "C16–C18": 1.48, "Ru1–C20": 2.14, "Ru1–C22": 2.15, "C20–C22": 1.43, "Ru1–C24": 2.31, "C22–C24": 1.44, "C24–C26": 1.44, "C26–C29": 1.51, "Ru1–C32": 2.16, "C20–C32": 1.43, "C29–C32": 1.53}, "bader_charge_e": -0.4, "bader_charges_e": {"Ru1": 0.65, "C2": 0.03, "C6": 0.06, "C9": -0.03, "C10": -0.06, "C12": -0.06, "C14": -0.2, "C16": -0.25, "C18": -0.18, "C20": -0.1, "C22": -0.1, "C24": -0.11, "C26": -0.13, "C29": 0.06, "C32": -0.11, "O34": -0.97}, "work_function_eV": {"the_layer_alone": 5.69, "with_it": 4.2}, "wavenumbers_cm-1": "980i 33 39 43 55 76 89 99 106 120 163 171 209 231 247 255 275 305 311 328 360 367 385 409 423 428 481 497 515 556 561 567 577 613 712 739 761 796 814 826 837 851 855 862 876 893 913 931 932 955 972 978 997 1012 1034 1048 1054 1060 1077 1110 1122 1130 1140 1156 1187 1240 1245 1259 1269 1286 1296 1305 1349 1353 1365 1383 1396 1405 1407 1414 1433 1447 1451 1459 1475 2143 2856 2897 2930 2945 2959 2971 2973 3008 3022 3029 3046 3055 3078 3089 3092 3106", "to_the_nearest_spectators_Å": ["H19–O(l) 2.30", "O34–O(l) 2.83", "H8–O(l) 2.83"], "structure_Å": "Ru1 0.00 0.00 3.93; C2 3.74 0.95 5.24; H3 4.45 1.71 5.60; H4 2.93 0.86 5.98; H5 4.28 -0.01 5.21; C6 3.20 1.34 3.87; H7 2.81 2.37 3.89; H8 4.04 1.36 3.14; C9 2.14 0.44 3.30; C10 2.04 -0.94 3.63; H11 2.71 -1.36 4.38; C12 1.03 -1.76 3.09; H13 0.93 -2.80 3.42; C14 0.09 -1.26 2.13; H15 -0.86 -1.80 2.02; C16 0.18 0.16 1.71; H17 -0.85 0.72 1.70; C18 1.26 0.98 2.30; H19 1.17 2.07 2.24; C20 -0.69 0.25 5.94; H21 0.00 0.29 6.78; C22 -1.01 1.42 5.18; H23 -0.58 2.40 5.41; C24 -1.92 1.27 4.08; H25 -2.04 2.15 3.43; C26 -2.89 0.22 3.96; H27 -3.05 -0.33 2.48; H28 -3.92 0.54 3.74; C29 -2.68 -0.96 4.87; H30 -3.41 -0.95 5.71; H31 -2.87 -1.91 4.34; C32 -1.25 -0.96 5.41; H33 -0.91 -1.90 5.85; O34 -3.36 -0.66 1.45; Ru(s) 0.39 -1.51 -0.12; Ru(s) -0.93 0.84 -0.15; Ru(s) 1.74 0.85 -0.07; Ru(s) -5.02 -1.48 -0.01; Ru(s) -2.29 -1.48 -0.13; Ru(s) -3.60 0.85 0.00; O(l) 1.85 3.99 1.16; O(l) -5.03 1.60 1.20; O(l) 4.53 -0.64 1.18"}}, "notes": ["Some of the clean face's values are from a cell of another width."], "run_times": ["a search for a fragment's layers with the learned potential PET-MAD (137 atoms): 3,325 s on 16 vCPUs (AMD EPYC).", "anneals by molecular dynamics, and relaxations with a learned potential, and not DFT (108 atoms): 91 s on one shared H100.", "relaxations with a learned potential, and not DFT (108 atoms): 1 s on one shared H100.", "rev-vdW-DF2 relaxation of a slab in our DFT code, 4 runs (108 atoms): 76 to 169 s each on 16 vCPUs (AMD EPYC).", "rev-vdW-DF2 single point on a slab in our DFT code, with a search for lower electronic states, 4 runs (108 to 142 atoms): 48 to 1,469 s each on 16 vCPUs (AMD EPYC, Intel Xeon).", "a search for a fragment's poses with the learned potential PET-MAD (133 atoms): 677 s on 16 vCPUs (AMD EPYC).", "a search for a step's saddles with the learned potential PET-MAD, 2 runs (134 to 142 atoms): 2,608 to 3,489 s each on 16 vCPUs (AMD EPYC, Intel Xeon).", "a search for a fragment's poses among spectators with the learned potential PET-MAD (141 atoms): 672 s on 16 vCPUs (Intel Xeon).", "rev-vdW-DF2 search for a saddle and its ends in our DFT code, with the learned potential PET-MAD choosing the steps (142 atoms): 2,925 s on 16 vCPUs (AMD EPYC).", "r²SCAN+rVV10 single point on a slab in our DFT code, with a search for lower electronic states, 2 runs (108 to 142 atoms): 284 to 450 s each on 16 vCPUs (AMD EPYC).", "optB88-vdW single point on a slab in our DFT code, with a search for lower electronic states, 2 runs (108 to 142 atoms): 93 to 543 s each on 16 vCPUs (AMD EPYC, Intel Xeon).", "RPBE single point on a slab in our DFT code, with a search for lower electronic states, 2 runs (108 to 142 atoms): 75 to 421 s each on 16 vCPUs (AMD EPYC, Intel Xeon).", "rev-vdW-DF2 force constants of an adsorbate by finite differences in our DFT code, 6 runs (142 atoms): 1,309 to 4,480 s each on 16 vCPUs (AMD EPYC, Intel Xeon)."]}